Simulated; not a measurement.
{"formula": "CaSi2B2O8", "space_group": "Pnma", "property": "relaxed structure and ground state", "method": {"name": "r²SCAN0", "program": "dft", "in_general": "The crystal is relaxed with density functional theory in a plane-wave PAW code, using r²SCAN0, a hybrid of r²SCAN with a quarter of exact exchange, with spin. DFT starts from a learned potential's guess (PET-MAD or PET-OMat) where that lies near the starting structure, and from the starting structure too where the guess goes far. A few collinear magnetic orders are tried wherever a moment survives, and the relaxation keeps the starting symmetry unless such an order lowers it. All this is at 0 K, for perfectly ordered crystals, without zero-point energy, spin–orbit coupling, a Hubbard U or long-range dispersion forces. Here r²SCAN relaxes each crystal first and searches its magnetic orders. r²SCAN0 then relaxes it again on a coarser k-mesh, and its energy is corrected to the usual mesh by the change that r²SCAN shows between the two. In HSE06, where we tested it, that leaves an error of about 2 meV per atom in an insulator, and up to 20 in a metal. Where both functionals give a crystal no moments and a gap of over 0.15 eV, and r²SCAN shows that the coarser mesh displaces its structure, that is corrected in the same way."}, "values": {"volume_Å3_per_atom": 10.34, "density_g_per_cm3": 3.04, "formation_energy_eV_per_atom": -3.055, "band_gap_eV": 8.87, "least_direct_gap_eV": 8.87, "magnetic_order": "none"}, "structure": {"cell": {"a": 8.003, "b": 7.698, "c": 8.73}, "sites": [["Ca", "4c", 0.1148, 0.25, 0.0764], ["Si", "8d", 0.0532, 0.0554, 0.6925], ["B", "8d", 0.2415, 0.0795, 0.4194], ["O", "4c", 0.3159, 0.25, 0.429], ["O", "4c", 0.4869, 0.25, 0.8359], ["O", "8d", 0.1009, 0.0782, 0.314], ["O", "8d", 0.1266, 0.0417, 0.8646], ["O", "8d", 0.1927, 0.0036, 0.5677]], "relaxed_in": "r²SCAN0", "starting_structure": "a measured one from the Crystallography Open Database", "before_relaxation": {"space_group": "Pnma", "cell": {"a": 8.037, "b": 7.722, "c": 8.757}, "sites": [["Ca", "4c", 0.1145, 0.25, 0.0765], ["Si", "8d", 0.0533, 0.0557, 0.6925], ["B", "8d", 0.2411, 0.0794, 0.4192], ["O", "4c", 0.3162, 0.25, 0.4282], ["O", "4c", 0.4863, 0.25, 0.836], ["O", "8d", 0.1004, 0.0782, 0.3135], ["O", "8d", 0.1263, 0.0423, 0.865], ["O", "8d", 0.1929, 0.0032, 0.568]]}}, "measured": ["Measured at 298 K: a = 8.037 Å, b = 7.722 Å and c = 8.757 Å (Sugiyama and Takéuchi, Zeitschrift für Kristallographie 173, 293, 1985; COD 9011472). The relaxed volume is 1.0% smaller. In the measured cell, the relaxed fractional coordinates put every atom within 0.01 Å of its measured place."], "notes_on_the_results": {"notes": ["Relaxed CaSi₂B₂O₈: space group Pnma, 52 atoms in the primitive cell, 10.34 Å³ per atom, 3.04 g/cm³", "Neighbours: Ca has 7 O at 2.39 to 2.49 Å [2 more O at 3.01 Å]. Si has 4 O (3 at 1.61 and 1 at 1.62 Å) [SiO₄ tetrahedron]. B has 4 O at 1.44 to 1.49 Å. O1 has 2 B at 1.44 Å (131° apart) and 1 Ca at 2.39 Å. O2 has 2 Si at 1.61 Å (137° apart). O3, O4 and O5 have 1 B at 1.45 to 1.49 Å, 1 Si at 1.61 to 1.62 Å (B–O–Si 127 to 133°) and 1 Ca at 2.45 to 2.49 Å. The shortest Si–Si distance is 3.00 Å and Ca–Si 3.38 Å.", "Formation energy: −3.055 eV per atom, from fcc Ca (space group Fm-3m), Si (space group Fd-3m), α-rhombohedral B (space group R-3m) and O₂ molecules.", "Magnetism: no moments.", "r²SCAN had relaxed the crystal to 10.49 Å³ per atom.", "Band gap (r²SCAN0): 8.87 eV, direct, at Γ. On this structure r²SCAN's gap is 6.57 eV, and direct."]}, "run_times": {"this_calculation": ["The learned potential PET-MAD, first guess at the structure, which DFT may not use (52 atoms): 14 s on 4 vCPUs (Intel Xeon).", "r²SCAN single point, 3 runs (52 atoms): from 20 s (8 k-points) to 71 s (3×3×3 k-mesh, spin-polarised) on 4 vCPUs (Intel Xeon), summing to 2.2 min.", "r²SCAN single point (52 atoms, 96 k-points): 22 s on 16 vCPUs (Intel Xeon).", "r²SCAN relaxation (52 atoms, 3×3×3 k-mesh, 6 steps): 4 s on one H100 GPU.", "r²SCAN0 relaxation (52 atoms, 8 k-points, 6 steps): 1.8 min on 16 vCPUs (AMD EPYC).", "r²SCAN single point with band energies (52 atoms, 3×3×3 k-mesh, bands at 42 k-points): 18 s on 16 vCPUs (AMD EPYC).", "r²SCAN single point with band energies (52 atoms, 3×3×3 k-mesh, bands at 4 k-points): 25 s on 4 vCPUs (Intel Xeon 6975P-C).", "r²SCAN0 single point (52 atoms, 3×3×3 k-mesh): 33 s on 16 vCPUs (AMD EPYC).", "Together these used 60 vCPU-minutes and 4 s of an H100."]}}